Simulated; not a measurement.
{"material": "La₀.₅Bi₀.₅ScO₃/KTaO₃ on La₀.₅Bi₀.₅ScO₃(001)", "family": "junctions of perovskite oxides", "design": {"substrate": "La0.5Bi0.5ScO3", "face": "001", "first": "La0.5Bi0.5ScO3", "second": "KTaO3"}, "junction": "La₀.₅Bi₀.₅ScO₃/KTaO₃ on La₀.₅Bi₀.₅ScO₃(001)", "structure": "perovskite", "substrate": "La₀.₅Bi₀.₅ScO₃", "face": "(001)", "method": {"program": "dft", "version": "0.2.0 for most permittivities and relaxations of superlattices", "settings": "PAW at 520 eV. Each layer is relaxed in r²SCAN as a strained bulk crystal. Its band edges are those of a dielectric-dependent hybrid, which is PBE0 with its share of exact exchange set once to the inverse of the layer's electronic permittivity in r²SCAN. r²SCAN adds the shifts from a finer k-mesh and from spin–orbit coupling. The potentials at the atoms of an r²SCAN superlattice line up the two layers, whose middles are held while the interfaces relax, and the barriers are the mean of its two interfaces'."}, "check_against_measurements": {"summary": "The barrier for holes was compared with five measured junctions (Schafranek et al., 2011; Treske et al., 2015; Baniecki et al., 2017; Kim et al., 2019; Hoffmann et al., 2026), which are too few for a verdict. Two of the five are photoemission values that their authors think 0.3 and 0.4 eV too small, and two more junctions were left out since laboratories disagree. Its mean error was 0.58 eV in a value, more than the measured values' mean size of 0.34 eV, and 0.43 eV in a change between two junctions, which beats predicting no change (0.73 eV) only through one of the five. Two barriers calculated as 1.1 eV were measured as 0.16 and 0.30 eV, and one calculated as −0.54 eV as 0.15 eV. HSE06, which hadn't been chosen beforehand, did better on the same five, with 0.37 eV in a value and 0.16 eV in a change. The barrier for electrons did worse than predicting no change, with a mean error of 1.2 eV on six junctions, whose values were derived from valence offsets and gaps, or from tunnelling fits that their authors call underestimates (Kim et al., 2017 and 2019; Cho et al., 2021). Alloys and the gaps are unchecked.", "properties": {"barrier for holes": {"bar": "missed, with too few cases, an error in a change of 0.43 eV, against a bar of 0.35 and 0.73 for predicting no change, and an error in a value of 0.58 eV, against a bar of 0.17", "least_change_taken_as_resolved": "0.75 eV"}}, "failed": {"barrier for electrons": "an error in a change of 0.83 eV, against a bar of 0.13 and 0.27 for predicting no change"}}, "warnings": "An alloy is one small ordered cell, the interfaces are undoped, and the atoms don't vibrate. Whether a layer could be grown, or would relax its strain, separate or take another structure, is untested. Each bulk layer keeps a centre of inversion, so a ferroelectric is calculated unpolarised. The superlattice's free planes can polarise. In five junctions with a titanate, barring their moves in the plane changed the r²SCAN line-up by up to 0.05 eV. Relaxed in the DFT code's r²SCAN, eleven alloys' lattice constants lay from 0.1% below to 0.8% above the interpolated ones, so an alloy's strains can be out by that much. Two B cations in equal amounts are in rock-salt order, whose gap may be far from a random alloy's. The layers share an AO plane at one interface and a BO₂ plane at the other, and the barriers are the mean of the two. Those planes leave no charge even where the cations' valences differ, so any electron gas is left out.", "definitions": "The barrier for electrons is the second layer's conduction edge less the first's, and that for holes is the first's valence edge less the second's. Of the four methods, the last is the result, and the only one that the check against measurements speaks of. The substrate only sets the lattice in the plane. Strain is positive under tension, against a lattice that in an alloy is interpolated linearly between calculated ones.", "barriers_from_the_first_layer_into_the_second_eV": {"r²SCAN": {"electrons": -1.548, "holes": 0.564}, "HSE06": {"electrons": -1.562, "holes": 0.793}, "dielectric-dependent hybrid": {"electrons": -1.507, "holes": 0.81}, "that hybrid with spin–orbit coupling": {"electrons": -0.986, "holes": 0.813}}, "calculated_alignment": "staggered (type II)", "layers": [{"material": "La₀.₅Bi₀.₅ScO₃", "is_an_ordered_model_of_an_alloy": true, "strains_along_the_cell_vectors_in_the_plane_percent": [0.0, 0.0], "principal_strains_in_the_plane_percent": [0.0, 0.0], "strain_along_the_growth_percent": 0.16, "mean_bonds_A": {"Sc–O": 2.114}, "mean_B_O_B_angles_degrees": {"in the plane": 146.1, "across the plane": 146.1}, "electronic_permittivity_r2scan": 5.33, "share_of_exact_exchange": 0.188, "orbitals_of_the_edges_r2scan": {"valence": {"O 2p": 0.802, "La 5d": 0.007, "La 4f": 0.01, "Bi 6s": 0.16, "Bi 6p": 0.013}, "conduction": {"O 2s": 0.057, "O 2p": 0.153, "Sc 3d": 0.211, "La 5d": 0.021, "La 4f": 0.03, "Bi 6p": 0.515}}, "gap_eV": {"r²SCAN": 3.518, "HSE06": 4.249, "dielectric-dependent hybrid": 4.503, "that hybrid with spin–orbit coupling": 3.841}, "structure_before_relaxing_A": {"symbols": ["O", "O", "O", "O", "O", "O", "O", "O", "O", "O", "O", "O", "Sc", "Sc", "Sc", "Sc", "La", "Bi", "La", "Bi"], "cell": [[5.715, 0.0, 0.0], [0.0, 5.715, 0.0], [0.0, 0.0, 8.082]], "positions": [[1.285875, 1.571625, -0.202056], [4.143375, 1.285875, 0.202056], [1.571625, 4.429125, -0.202056], [4.429125, 4.143375, 0.202056], [0.285742, 0.0, 2.0205], [2.571758, 2.8575, 2.0205], [1.285875, 1.571625, 4.243056], [4.143375, 1.285875, 3.838944], [1.571625, 4.429125, 4.243056], [4.429125, 4.143375, 3.838944], [-0.285742, 0.0, 6.0615], [3.143242, 2.8575, 6.0615], [0.0, 0.0, 0.0], [2.8575, 2.8575, 0.0], [0.0, 0.0, 4.041], [2.8575, 2.8575, 4.041], [2.8575, 0.0, 2.0205], [0.0, 2.8575, 2.0205], [2.8575, 0.0, 6.0615], [0.0, 2.8575, 6.0615]]}, "structure_after_relaxing_A": {"symbols": ["O", "O", "O", "O", "O", "O", "O", "O", "O", "O", "O", "O", "Sc", "Sc", "Sc", "Sc", "La", "Bi", "La", "Bi"], "cell": [[5.715, 0.0, 0.0], [0.0, 5.715, 0.0], [0.0, 0.0, 8.095219]], "positions": [[1.134946, 1.727831, 7.595551], [3.952034, 1.107837, 0.348585], [1.762966, 4.607163, 7.746634], [4.580054, 3.987169, 0.499668], [0.543138, 0.193745, 2.023805], [2.218778, 3.004844, 2.023805], [1.134946, 1.727831, 4.547277], [3.952034, 1.107837, 3.699024], [1.762966, 4.607163, 4.396194], [4.580054, 3.987169, 3.547942], [5.171862, -0.193745, 6.071414], [3.496222, 2.710156, 6.071414], [0.0, 0.0, -0.0], [2.8575, 2.8575, -0.0], [0.0, 0.0, 4.047609], [2.8575, 2.8575, 4.047609], [2.888488, -0.229472, 2.023805], [-0.061636, 2.673744, 2.023805], [2.826512, 0.229472, 6.071414], [0.061636, 3.041256, 6.071414]]}}, {"material": "KTaO₃", "is_an_ordered_model_of_an_alloy": false, "strains_along_the_cell_vectors_in_the_plane_percent": [1.28, 1.28], "principal_strains_in_the_plane_percent": [1.28, 1.28], "strain_along_the_growth_percent": -0.44, "mean_bonds_A": {"Ta–O": 2.009}, "mean_B_O_B_angles_degrees": {"in the plane": 180.0, "across the plane": 180.0}, "electronic_permittivity_r2scan": 4.95, "share_of_exact_exchange": 0.202, "orbitals_of_the_edges_r2scan": {"valence": {"O 2p": 1.0}, "conduction": {"Ta 5d": 1.0}}, "gap_eV": {"r²SCAN": 2.534, "HSE06": 3.48, "dielectric-dependent hybrid": 3.807, "that hybrid with spin–orbit coupling": 3.669}, "structure_before_relaxing_A": {"symbols": ["O", "O", "O", "O", "O", "O", "O", "O", "O", "O", "O", "O", "Ta", "Ta", "Ta", "Ta", "K", "K", "K", "K"], "cell": [[5.715, 0.0, 0.0], [0.0, 5.715, 0.0], [0.0, 0.0, 7.919526]], "positions": [[1.285875, 1.571625, -0.197998], [4.143375, 1.285875, 0.197998], [1.571625, 4.429125, -0.197998], [4.429125, 4.143375, 0.197998], [0.285735, 0.0, 1.979881], [2.571765, 2.8575, 1.979881], [1.285875, 1.571625, 4.157761], [4.143375, 1.285875, 3.761765], [1.571625, 4.429125, 4.157761], [4.429125, 4.143375, 3.761765], [-0.285735, 0.0, 5.939644], [3.143235, 2.8575, 5.939644], [0.0, 0.0, 0.0], [2.8575, 2.8575, 0.0], [0.0, 0.0, 3.959763], [2.8575, 2.8575, 3.959763], [2.8575, 0.0, 1.979881], [0.0, 2.8575, 1.979881], [2.8575, 0.0, 5.939644], [0.0, 2.8575, 5.939644]]}, "structure_after_relaxing_A": {"symbols": ["O", "O", "O", "O", "O", "O", "O", "O", "O", "O", "O", "O", "Ta", "Ta", "Ta", "Ta", "K", "K", "K", "K"], "cell": [[5.715, 0.0, 0.0], [0.0, 5.715, 0.0], [0.0, 0.0, 7.944895]], "positions": [[1.42874, 1.428747, 7.94469], [4.28624, 1.428753, 0.000205], [1.42876, 4.286247, 7.94469], [4.28626, 4.286253, 0.000205], [0.000311, 1.2e-05, 1.986224], [2.857189, 2.857512, 1.986224], [1.42874, 1.428747, 3.972652], [4.28624, 1.428753, 3.972243], [1.42876, 4.286247, 3.972652], [4.28626, 4.286253, 3.972243], [5.714689, -1.2e-05, 5.958671], [2.857811, 2.857488, 5.958671], [-0.0, -0.0, 0.0], [2.8575, 2.8575, 0.0], [-0.0, 0.0, 3.972447], [2.8575, 2.8575, 3.972447], [2.857528, -8.6e-05, 1.986224], [-2.8e-05, 2.857414, 1.986224], [2.857472, 8.6e-05, 5.958671], [2.8e-05, 2.857586, 5.958671]]}}], "superlattice": {"thicknesses_A": {"KTaO₃": 21.8, "La₀.₅Bi₀.₅ScO₃": 26.3}, "atoms_held": [1, 3, 6, 8, 11, 14, 17, 20, 23, 26, 29, 31, 34, 36, 39, 42, 45, 48, 51, 53, 56, 59, 63, 66, 70, 73, 76, 79, 82, 85, 89, 92, 95, 98, 102, 105, 108, 111, 115, 118], "structure_before_relaxing_A": {"symbols": ["O", "O", "O", "O", "O", "O", "O", "O", "O", "O", "O", "O", "O", "O", "O", "O", "O", "O", "O", "O", "O", "O", "O", "O", "O", "O", "O", "O", "O", "O", "O", "O", "O", "Ta", "Ta", "Ta", "Ta", "Ta", "Ta", "Ta", "Ta", "Ta", "Ta", "Ta", "K", "K", "K", "K", "K", "K", "K", "K", "K", "K", "K", "O", "O", "O", "O", "O", "O", "O", "O", "O", "O", "O", "O", "O", "O", "O", "O", "O", "O", "O", "O", "O", "O", "O", "O", "O", "O", "O", "O", "O", "O", "O", "O", "O", "O", "O", "O", "O", "O", "O", "Sc", "Sc", "Sc", "Sc", "Sc", "Sc", "Sc", "Sc", "Sc", "Sc", "Sc", "Sc", "Sc", "La", "La", "La", "Bi", "Bi", "Bi", "La", "La", "La", "La", "Bi", "Bi", "Bi"], "cell": [[5.715, 0.0, 0.0], [0.0, 5.715, 0.0], [0.0, 0.0, 48.157923]], "positions": [[1.42874, 1.428747, 48.157718], [1.42874, 1.428747, 7.94469], [1.42874, 1.428747, 15.889585], [4.28624, 1.428753, 7.9451], [4.28624, 1.428753, 15.889995], [1.42876, 4.286247, 48.157718], [1.42876, 4.286247, 7.94469], [1.42876, 4.286247, 15.889585], [4.28626, 4.286253, 7.9451], [4.28626, 4.286253, 15.889995], [0.000311, 1.2e-05, 1.986224], [0.000311, 1.2e-05, 9.931119], [0.000311, 1.2e-05, 17.876014], [2.857189, 2.857512, 1.986224], [2.857189, 2.857512, 9.931119], [2.857189, 2.857512, 17.876014], [1.42874, 1.428747, 3.972652], [1.42874, 1.428747, 11.917547], [1.42874, 1.428747, 19.862442], [4.28624, 1.428753, 3.972243], [4.28624, 1.428753, 11.917138], [4.28624, 1.428753, 19.862033], [1.42876, 4.286247, 3.972652], [1.42876, 4.286247, 11.917547], [1.42876, 4.286247, 19.862442], [4.28626, 4.286253, 3.972243], [4.28626, 4.286253, 11.917138], [4.28626, 4.286253, 19.862033], [5.714689, 5.714988, 5.958671], [5.714689, 5.714988, 13.903566], [2.857811, 2.857488, 5.958671], [2.857811, 2.857488, 13.903566], [2.857811, 2.857488, 21.848461], [-0.0, -0.0, 0.0], [-0.0, -0.0, 7.944895], [-0.0, -0.0, 15.88979], [2.8575, 2.8575, 7.944895], [2.8575, 2.8575, 15.88979], [-0.0, -0.0, 3.972447], [-0.0, -0.0, 11.917342], [-0.0, -0.0, 19.862237], [2.8575, 2.8575, 3.972447], [2.8575, 2.8575, 11.917342], [2.8575, 2.8575, 19.862237], [2.857528, 5.714914, 1.986224], [2.857528, 5.714914, 9.931119], [2.857528, 5.714914, 17.876014], [5.714972, 2.857414, 1.986224], [5.714972, 2.857414, 9.931119], [5.714972, 2.857414, 17.876014], [2.857472, 8.6e-05, 5.958671], [2.857472, 8.6e-05, 13.903566], [2.8e-05, 2.857586, 5.958671], [2.8e-05, 2.857586, 13.903566], [2.8e-05, 2.857586, 21.848461], [1.134946, 1.727831, 23.372598], [1.134946, 1.727831, 31.467817], [1.134946, 1.727831, 39.563036], [3.952034, 1.107837, 24.220851], [3.952034, 1.107837, 32.31607], [3.952034, 1.107837, 40.411289], [3.952034, 1.107837, 0.348585], [1.762966, 4.607163, 23.523681], [1.762966, 4.607163, 31.6189], [1.762966, 4.607163, 39.714119], [4.580054, 3.987169, 24.371934], [4.580054, 3.987169, 32.467153], [4.580054, 3.987169, 40.562372], [4.580054, 3.987169, 0.499668], [0.543138, 0.193745, 25.896071], [0.543138, 0.193745, 33.99129], [0.543138, 0.193745, 42.086509], [2.218778, 3.004844, 25.896071], [2.218778, 3.004844, 33.99129], [2.218778, 3.004844, 42.086509], [1.134946, 1.727831, 28.419543], [1.134946, 1.727831, 36.514762], [1.134946, 1.727831, 44.609981], [3.952034, 1.107837, 27.57129], [3.952034, 1.107837, 35.666509], [3.952034, 1.107837, 43.761728], [1.762966, 4.607163, 28.26846], [1.762966, 4.607163, 36.363679], [1.762966, 4.607163, 44.458898], [4.580054, 3.987169, 27.420208], [4.580054, 3.987169, 35.515427], [4.580054, 3.987169, 43.610646], [5.171862, 5.521255, 21.848461], [5.171862, 5.521255, 29.94368], [5.171862, 5.521255, 38.038899], [5.171862, 5.521255, 46.134118], [3.496222, 2.710156, 29.94368], [3.496222, 2.710156, 38.038899], [3.496222, 2.710156, 46.134118], [-0.0, -0.0, 23.872266], [-0.0, -0.0, 31.967485], [-0.0, -0.0, 40.062704], [2.8575, 2.8575, 23.872266], [2.8575, 2.8575, 31.967485], [2.8575, 2.8575, 40.062704], [2.8575, 2.8575, 0.0], [-0.0, -0.0, 27.919875], [-0.0, -0.0, 36.015094], [-0.0, -0.0, 44.110313], [2.8575, 2.8575, 27.919875], [2.8575, 2.8575, 36.015094], [2.8575, 2.8575, 44.110313], [2.888488, 5.485528, 25.896071], [2.888488, 5.485528, 33.99129], [2.888488, 5.485528, 42.086509], [5.653364, 2.673744, 25.896071], [5.653364, 2.673744, 33.99129], [5.653364, 2.673744, 42.086509], [2.826512, 0.229472, 21.848461], [2.826512, 0.229472, 29.94368], [2.826512, 0.229472, 38.038899], [2.826512, 0.229472, 46.134118], [0.061636, 3.041256, 29.94368], [0.061636, 3.041256, 38.038899], [0.061636, 3.041256, 46.134118]]}, "structure_after_relaxing_A": {"symbols": ["O", "O", "O", "O", "O", "O", "O", "O", "O", "O", "O", "O", "O", "O", "O", "O", "O", "O", "O", "O", "O", "O", "O", "O", "O", "O", "O", "O", "O", "O", "O", "O", "O", "Ta", "Ta", "Ta", "Ta", "Ta", "Ta", "Ta", "Ta", "Ta", "Ta", "Ta", "K", "K", "K", "K", "K", "K", "K", "K", "K", "K", "K", "O", "O", "O", "O", "O", "O", "O", "O", "O", "O", "O", "O", "O", "O", "O", "O", "O", "O", "O", "O", "O", "O", "O", "O", "O", "O", "O", "O", "O", "O", "O", "O", "O", "O", "O", "O", "O", "O", "O", "Sc", "Sc", "Sc", "Sc", "Sc", "Sc", "Sc", "Sc", "Sc", "Sc", "Sc", "Sc", "Sc", "La", "La", "La", "Bi", "Bi", "Bi", "La", "La", "La", "La", "Bi", "Bi", "Bi"], "cell": [[5.715, 0.0, 0.0], [0.0, 5.715, 0.0], [0.0, 0.0, 48.157923]], "positions": [[1.259471, 1.469064, 47.771196], [1.42874, 1.428747, 7.94469], [1.402637, 1.422132, 15.868395], [4.28624, 1.428753, 7.9451], [4.264996, 1.439748, 15.903845], [1.552532, 4.485119, 47.77742], [1.42876, 4.286247, 7.94469], [1.406431, 4.293995, 15.871702], [4.28626, 4.286253, 7.9451], [4.258872, 4.278622, 15.908447], [0.098433, 0.006853, 1.950392], [0.000311, 1.2e-05, 9.931119], [0.041488, -0.008741, 17.871652], [2.760689, 2.854397, 2.04939], [2.857189, 2.857512, 9.931119], [2.769559, 2.835619, 17.866216], [1.413165, 1.402415, 4.012703], [1.42874, 1.428747, 11.917547], [1.444911, 1.379468, 20.00947], [4.284454, 1.424243, 3.953179], [4.28624, 1.428753, 11.917138], [4.268822, 1.404566, 19.769954], [1.406871, 4.295798, 4.010125], [1.42876, 4.286247, 11.917547], [1.473675, 4.323164, 19.986046], [4.283952, 4.281009, 3.951512], [4.28626, 4.286253, 11.917138], [4.26879, 4.289876, 19.756918], [5.694132, 5.712302, 5.962301], [5.714689, 5.714988, 13.903566], [2.856739, 2.8561, 5.975082], [2.857811, 2.857488, 13.903566], [3.072696, 2.774318, 21.758267], [-0.033334, 0.029393, 0.028259], [0.0, 0.0, 7.944895], [0.094587, 0.008299, 15.885918], [2.8575, 2.8575, 7.944895], [2.942651, 2.865207, 15.884949], [0.106726, -0.008964, 4.010314], [0.0, 0.0, 11.917342], [-0.027696, 0.098927, 19.872115], [2.961013, 2.847985, 3.948725], [2.8575, 2.8575, 11.917342], [2.880471, 2.979637, 19.859263], [2.88703, 5.696536, 2.013037], [2.857528, 5.714914, 9.931119], [2.86994, 5.749124, 17.839641], [5.753016, 2.83912, 2.017548], [5.714972, 2.857414, 9.931119], [5.741135, 2.884873, 17.855348], [2.888205, -0.004002, 5.971295], [2.857472, 8.6e-05, 13.903566], [0.025589, 2.853442, 5.972618], [2.8e-05, 2.857586, 13.903566], [0.01816, 2.947453, 21.921913], [1.359172, 1.523517, 23.568528], [1.134946, 1.727831, 31.467817], [1.137945, 1.725385, 39.553004], [4.041137, 1.096194, 24.078222], [3.952034, 1.107837, 32.31607], [3.949127, 1.115113, 40.409148], [4.159263, 1.173635, -0.0303], [1.843172, 4.599415, 23.576945], [1.762966, 4.607163, 31.6189], [1.75461, 4.604909, 39.702582], [4.587269, 3.992228, 24.390388], [4.580054, 3.987169, 32.467153], [4.563232, 4.003373, 40.589416], [4.570565, 4.080323, 0.009628], [0.544312, 0.092242, 25.931762], [0.543138, 0.193745, 33.99129], [0.53756, 0.181132, 42.056401], [2.242014, 3.03035, 25.919454], [2.218778, 3.004844, 33.99129], [2.213003, 3.012336, 42.06539], [1.151477, 1.722419, 28.429618], [1.134946, 1.727831, 36.514762], [1.171358, 1.686206, 44.561948], [3.958144, 1.10984, 27.561324], [3.952034, 1.107837, 35.666509], [3.953139, 1.089022, 43.796397], [1.767911, 4.599831, 28.297313], [1.762966, 4.607163, 36.363679], [1.799621, 4.643565, 44.380709], [4.597596, 3.9795, 27.431643], [4.580054, 3.987169, 35.515427], [4.635995, 3.945327, 43.696831], [5.404724, 5.653372, 21.773217], [5.170553, 5.517566, 29.950584], [5.171862, 5.521255, 38.038899], [5.290405, 5.462722, 46.099905], [3.506326, 2.710389, 29.950558], [3.496222, 2.710156, 38.038899], [3.359913, 2.798235, 46.086634], [0.091785, -0.017305, 23.926479], [0.0, 0.0, 31.967485], [-0.003927, 0.008076, 40.047853], [2.831103, 2.836609, 23.909262], [2.8575, 2.8575, 31.967485], [2.853008, 2.860772, 40.052274], [2.858134, 2.896298, 0.005228], [0.011297, 0.008933, 27.930655], [0.0, 0.0, 36.015094], [0.042058, 0.039762, 44.05029], [2.866477, 2.864841, 27.93277], [2.8575, 2.8575, 36.015094], [2.785955, 2.841758, 44.086261], [2.908251, 5.515127, 25.866864], [2.888488, 5.485528, 33.99129], [2.888394, 5.492431, 42.084896], [5.662314, 2.737534, 25.895698], [5.653364, 2.673744, 33.99129], [5.645465, 2.695876, 42.098749], [2.850235, 0.222452, 22.008018], [2.829458, 0.23339, 29.94744], [2.826512, 0.229472, 38.038899], [2.789455, 0.217831, 46.08483], [0.071919, 3.049729, 29.941731], [0.061636, 3.041256, 38.038899], [-0.172883, 3.188179, 46.157256]]}}, "run_times": ["r²SCAN relaxation of a strained layer in the DFT code, 4 runs (20 atoms): 29 to 66 s each on 16 vCPUs (AMD EPYC, Intel Xeon).", "r²SCAN bands and permittivity of a strained layer in the DFT code, 2 runs (20 atoms): 70 to 79 s each on 16 vCPUs (AMD EPYC).", "r²SCAN, HSE06, dielectric-dependent hybrid and spin–orbit levels of a strained layer in the DFT code, 2 runs (20 atoms): 98 to 148 s each on 16 vCPUs (AMD EPYC).", "r²SCAN relaxation of the superlattice (120 atoms): 189 s on 16 vCPUs (AMD EPYC)."]}